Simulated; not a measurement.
{"formula": "Sr8Pd3Ag2", "space_group": "Cmmm", "property": "optical response and colour of a metal", "method": {"name": "r²SCAN", "program": "dft", "known_error": "In our tests on 21 metals, its reflectance near 633 nm missed the measured one by 4 percentage points in the median, but by 19 to 28 in copper, TiN and AuAl₂, and in an earlier test by 38 in VN."}, "notes": ["The spectrum is that of independent particles, without local fields or spin–orbit coupling. The free electrons' damping isn't calculated, but taken as 0.1 eV. The transitions between bands are smeared by 0.1 eV, and their lifetimes, which would smooth peaks and dips, are left out.", "A reflectance is a flat surface's at normal incidence, and the colour is that of its mirror reflection in daylight. They and ε are means over polarisations. The film is free-standing and has that mean ε, and the sunlight is AM1.5G. The sphere is far smaller than the wavelength, and a value for a range is a mean over photon energy. The dip is the lowest clear local minimum from 390 to 750 nm, and its place is only rough.", "The lowest plasmon is taken as the first energy at which ε₁ rises through zero with an ε₂ under 2, or under 5 if that zero is sharp. The strongest peak of energy loss can lie far higher. Over 8 eV ε₁ often grazes zero, so the plasmon can be many eV wide, and another zero could have counted. Its energy hasn't been tested against measurement."], "structure": {"cell": {"a": 10.768, "b": 15.324, "c": 5.351}, "sites": [["Sr", "4i", 0, 0.1201, 0], ["Sr", "4i", 0, 0.3829, 0], ["Sr", "8q", 0.2453, 0.3812, 0.5], ["Pd", "2c", 0.5, 0, 0.5], ["Pd", "4g", 0.248, 0, 0], ["Ag", "4j", 0, 0.2493, 0.5]], "relaxed_in": "r²SCAN", "starting_structure": "a calculated one from the Alexandria database"}, "values": {"unscreened_plasma_energy_of_free_electrons_eV": 2.63, "least_unscreened_plasma_energy_over_polarisations_eV": 2.45, "polarisation_of_plasmon_and_onset": "along b", "lowest_plasmon_eV": 8.7, "interband_onset_eV": null, "reflectance_percent": {"450 nm": 49, "550 nm": 59, "633 nm": 63, "650 nm": 63}, "permittivity_at_633_nm": {"ε1": -7.4, "ε2": 9.1}, "dip_in_reflectance": {"wavelength_nm": 400, "reflectance_percent": 32}, "interband_ε2": {"0.5 eV": 54, "0.75 eV": 33, "1 eV": 32, "1.25 eV": 26, "1.5 eV": 16, "2 eV": 8.5, "3 eV": 3.5, "5 eV": 2.9}, "plasmonic_quality_−ε1/ε2_at_633_nm": 0.82, "colour_CIELAB": {"L*": 82, "a*": -2, "b*": 11, "C*": 11}, "sunlight_absorbed_by_an_opaque_piece_percent": 39, "daylight_through_a_10_nm_film_percent": 49, "width_of_hyperbolic_range_eV": 0.0, "absorption_of_a_small_sphere_in_water_um2_per_um3": {"400 to 700 nm": 47, "700 to 1350 nm": 6.8}, "mean_interband_ε2_from_800_to_2500_nm": 31}, "ground_state": {"method": "r²SCAN", "program": "dft", "energy_above_hull_meV_per_atom": 77, "magnetic_order": "none"}, "notes_on_the_results": {"notes": ["The free electrons' plasma energy is 2.63 eV (2.6 along a, 2.9 along b and 2.5 along c). The plasmon is given for light polarised along b, where the crystal conducts best. That polarisation's ε₁ first rises through zero at 4.12 eV, but with an ε₂ of 2.8 that is too damped to count as a plasmon. With such a loss a zero counts only if its width is under a fifth of its energy, and this one's width is 2.01 eV. The lowest zero that is sharp, or has little loss, is the plasmon at 8.70 eV.", "Up to 8 eV, the mean ε₂ of the transitions between bands has local peaks of 4.3 at 3.2 eV and 3.5 at 5.8 eV. For light polarised along b, the ε₂ of the transitions between bands is already over 1 at 0.3 eV, the lowest energy that is looked at, so no onset is given. A clear window, in which it stays under 1 just above the plasmon, is looked for only where the plasmon lies under 5 eV.", "At 633 nm, depending on the polarisation, it reflects 61% along a, 65% along b and 63% along c, a contrast of 4 points.", "Between 0.5 and 5 eV, a small sphere of it in water absorbs with its most prominent peak at 2.76 eV, where its cross-section for each volume is 79 μm² per μm³ and ε is −3.3 + 3.6i for the polarisation that absorbs most. The sphere's plasmon needs ε₁ near −3.5 and a small ε₂.", "From 4.12 eV to 4.43 eV, ε₁ is negative for one polarisation and positive for another, and that is the widest of several such stretches. But to count as hyperbolic it has to be larger in size than ε₂ in both, and no such range is 0.05 eV wide. Within that stretch it comes nearest at 4.39 eV, where ε is 0.18 + 3.0i along a, −0.16 + 2.7i along b and 0.08 + 2.9i along c."]}, "run_times": {"this_property": ["r²SCAN single point with independent-particle optics (13 atoms, 128 k-points, 261 bands, k·p interpolation between the k-points): 5.9 min on 4 vCPUs (Intel Xeon)."]}}